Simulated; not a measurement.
{"formula": "Hf5Fe4Zn", "space_group": "P4/mmm", "property": "magnetic moments under pressure", "method": {"name": "r²SCAN, from cells of slightly less and more volume with the shape and atoms relaxed, at 0 K", "program": "dft", "known_error": "In our tests of r²SCAN on three strongly magnetic metals, the net moment's fall with pressure was within 12% of the measured one in two of them, but three times too small in YFe₂, and in 29 crystals whose d ln m/d ln V was 1 or more, another meta-GGA found no magnetic order in half, and typically differed by a factor of two in the rest."}, "notes": ["The values leave out spin–orbit coupling.", "The remaining notes are on the crystal's structure and ground state.", "r²SCAN puts the magnetic metals Cr, Fe and Co too low in energy beside many of their compounds, so one that has been made can seem unstable, most of all where that element is among its competing phases.", "r²SCAN can give a metal moments that are too large, or that the real one lacks, and can choose the wrong order."], "values": {"log_moment_slope_with_log_volume": 3.2, "hydrostatic_bulk_modulus_GPa": 141}, "structure": {"cell": {"a": 3.173, "c": 15.88}, "sites": [["Hf", "1a", 0, 0, 0], ["Hf", "2g", 0, 0, 0.1948], ["Hf", "2g", 0, 0, 0.3893], ["Fe", "2h", 0.5, 0.5, 0.098], ["Fe", "2h", 0.5, 0.5, 0.2959], ["Zn", "1d", 0.5, 0.5, 0.5]], "relaxed_in": "r²SCAN", "starting_structure": "a calculated one from the Alexandria database"}, "ground_state": {"method": "r²SCAN", "program": "dft", "energy_above_hull_meV_per_atom": 59, "magnetic_order": "antiferromagnetic"}, "notes_on_the_results": {"notes": ["With 2% less and more volume (steps of 0.02 in ln V), and the shape and atoms relaxed, in the same magnetic order, the pressure changes by +2.93 and −2.69 GPa, which is a bulk modulus of 141 GPa. Each 1% of volume changes a by 0.33% and c by 0.34%.", "The integral of the spin density's size, which is 0.65 μB per atom, changes by −6.50% when squeezed and by +6.29% when stretched, so d ln m/d ln V is 3.20."]}, "run_times": {"this_property": ["r²SCAN relaxation in a fixed cell, 5 runs (10 atoms, 576 k-points, spin-polarised): from 30 s (1 step) to 83 s (4 steps) on 16 vCPUs, summing to 4.3 min."]}}